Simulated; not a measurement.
{"formula": "C6H9BrN4O", "space_group": "P-1", "property": "spin–orbit splittings at the band edges", "method": {"name": "r²SCAN with spin–orbit coupling", "program": "dft", "known_error": "In our tests on 11 semiconductors with no atom heavier than tellurium, r²SCAN's split-off energies were typically 5% under the measured ones (in Carrier and Wei, arXiv:cond-mat/0403409), while its gaps are usually too narrow, and its spin splittings have had only one test against measurement (Sakano et al., arXiv:1205.3005)."}, "notes": ["The bands, and so the gap, were made self-consistent with spin–orbit coupling, with no atom moved.", "The crystal has an inversion, which with time reversal keeps every level twofold, so no band's spins are split.", "Coordinates of k are in the reciprocal axes of the conventional cell.", "The remaining notes are on the crystal's structure and ground state.", "In a crystal of molecules, the gap in r²SCAN+rVV10 was typically 35 to 45% narrower than by G₀W₀ in our tests."], "values": {"r²SCAN_gap_without_the_coupling_eV": 3.57, "r²SCAN_gap_with_the_coupling_eV": 3.57, "valence_top_at": "Γ", "conduction_bottom_at": "zone-boundary point k = (0, 0.5, −0.5)", "valence_spin_splitting_meV": 0, "valence_spin_splitting_coefficient_α_eV_Å": 0, "conduction_spin_splitting_meV": 0, "conduction_spin_splitting_coefficient_α_eV_Å": 0}, "structure": {"cell": {"a": 6.903, "b": 8.497, "c": 8.927, "alpha": 112.14, "beta": 111.05, "gamma": 97.1}, "sites": [["C", "2i", 0.2305, 0.2799, 0.4116], ["C", "2i", 0.2318, 0.5814, 0.287], ["C", "2i", 0.2455, 0.5971, 0.4522], ["C", "2i", 0.2474, 0.4594, 0.5098], ["C", "2i", 0.2564, 0.774, 0.5478], ["C", "2i", 0.2663, 0.4748, 0.6753], ["H", "2i", 0.2137, 0.2117, 0.2759], ["H", "2i", 0.24, 0.7776, 0.1898], ["H", "2i", 0.2231, 0.4687, 0.1723], ["H", "2i", 0.2288, 0.9064, 0.0078], ["H", "2i", 0.2433, 0.9882, 0.4688], ["H", "2i", 0.2637, 0.8458, 0.6796], ["H", "2i", 0.2606, 0.2743, 0.7641], ["H", "2i", 0.2778, 0.5855, 0.7923], ["H", "2i", 0.4297, 0.8382, 0.0504], ["O", "2i", 0.2796, 0.8139, 0.0355], ["N", "2i", 0.2338, 0.7388, 0.2871], ["N", "2i", 0.2393, 0.193, 0.5096], ["N", "2i", 0.2498, 0.8557, 0.4449], ["N", "2i", 0.2624, 0.3144, 0.6695], ["Br", "2i", 0.2325, 0.1493, 0.944]], "relaxed_in": "r²SCAN+rVV10", "starting_structure": "a measured one from the Crystallography Open Database"}, "ground_state": {"method": "r²SCAN+rVV10", "program": "dft", "energy_above_hull_meV_per_atom": 219, "magnetic_order": "none"}, "notes_on_the_results": {"notes": ["Without the coupling, neither edge is a threefold level that lies clear of the other bands, so no split-off energy is given.", "The remaining notes are on the crystal's structure and ground state.", "Its volume ends 6% smaller than in the measured structure from which it began. The calculation leaves out thermal and zero-point expansion."]}, "run_times": {"this_property": ["r²SCAN single point, 2 runs (42 atoms): 7 s (36 k-points) and 12 s (96 k-points) on 16 vCPUs (AMD EPYC).", "r²SCAN single point with band energies, 3 runs (42 atoms, 36 k-points): from 7 s (bands at 30 k-points) to 14 s (bands at 124 k-points) on 16 vCPUs (AMD EPYC), summing to 30 s.", "r²SCAN+SOC single point with band energies (42 atoms, 36 k-points, with a search for the band edges over many further k-points): 19 s on 16 vCPUs (AMD EPYC).", "Together these used 18 vCPU-minutes."]}}